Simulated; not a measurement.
{"formula": "LiPaAsO", "space_group": "P4/nmm", "property": "electric field gradients and quadrupole couplings", "method": {"name": "r²SCAN", "program": "dft", "known_error": "In our tests on 74 crystals, none a known magnet or with a U, 83 quadrupole couplings lay typically 10% from the measured ones, but small ones can be far off, and in four salts with nearly degenerate d orbitals Fe's Mössbauer splittings were mostly 1.6 to 3 times too large."}, "notes": ["The gradients are for atoms at rest. Vzz is the tensor's principal value of largest size. A coupling is the size of eQVzz/h, for the isotope's tabulated quadrupole moment Q (Stone, IAEA, INDC(NDS)-0833, 2021).", "Spin–orbit coupling is left out, which can move the gradients at and beside Pa. In our tests it moved some heavy elements' by next to nothing, and Bi's in Bi₂Se₃ by over half.", "The gradients are those of the magnetic state, whose order, uneven filling of the orbitals or slight distortion can give a site a gradient or an asymmetry that the structure's symmetry forbids. Where it makes a site's atoms differ, the largest is given. An NQR line leaves out the hyperfine field of that order, which would split it.", "The remaining notes are on the crystal's structure and ground state.", "Few compounds of Pa have been made, so a missing competing phase is likelier than usual.", "A partly filled 5f shell has several states in r²SCAN, and a calculation can end in one that is up to 0.1 eV per atom above the lowest, with another gap and another ranking of the magnetic orders. In our tests, r²SCAN's volumes for metals with moments on uranium, plutonium or americium ran from 6% too small to 15% too large.", "The ground state's moments on protactinium are the spins alone, without the orbital moments that spin–orbit coupling brings. The real moments on protactinium, and their order, may be quite different, and in many such metals they vanish.", "DFT can miss strong correlation in the 5f bands of protactinium, so the real states at the Fermi level may be quite different.", "r²SCAN can give a metal moments that are too large, or that the real one lacks, and can choose the wrong order."], "caution": "Some of these results are doubtful; see the notes after them.", "values": {"sites": {"Li": {"Vzz_1e21_V_per_m2": -0.06, "asymmetry": 0.0, "isotope": "7Li", "quadrupole_coupling_size_MHz": 0.06, "highest_NQR_line_MHz": 0.03}, "Pa": {"Vzz_1e21_V_per_m2": null}, "As": {"Vzz_1e21_V_per_m2": 1.2, "asymmetry": 0.0, "Vzz_axis": "along c", "isotope": "75As", "quadrupole_coupling_size_MHz": 9.03, "highest_NQR_line_MHz": 4.52}, "O": {"Vzz_1e21_V_per_m2": 0.42, "asymmetry": 0.0, "isotope": "17O", "quadrupole_coupling_size_MHz": 0.263, "highest_NQR_line_MHz": 0.079}}}, "structure": {"origin_choice": 2, "cell": {"a": 3.869, "c": 8.92}, "sites": [["Li", "2a", 0.75, 0.25, 0], ["Pa", "2c", 0.25, 0.25, 0.35], ["As", "2c", 0.25, 0.25, 0.8092], ["O", "2b", 0.75, 0.25, 0.5]], "relaxed_in": "r²SCAN", "starting_structure": "a calculated one from the Alexandria database"}, "ground_state": {"method": "r²SCAN", "program": "dft", "energy_above_hull_meV_per_atom": 0, "magnetic_order": "ferromagnetic"}, "notes_on_the_results": {"notes": ["In 10²¹ V/m², Vzz comes out as +13.3 (asymmetry 0.00) at Pa. That isn't given as a value, since the f shell may be partly filled, and this calculation can't be relied on for which of its orbitals are filled.", "By Löwdin's projections, As's p orbital along the axis of Vzz holds 1.41 electrons, and the two across it 1.36 each on average. These counts move charge from anions to cations, so they compare only between sites with like neighbours, and to about 0.03 electron. In our tests an imbalance of under 0.2 electron followed the gradient poorly.", "At Li and O, a coarser mesh of k-points may change the gradient by up to a quarter, or by 0.04 × 10²¹ V/m² where it is small.", "The remaining notes are on the crystal's structure and ground state.", "Spin–orbit coupling takes the ground state's density of states at the Fermi level from 0.30 to 0.39 per eV per atom."]}, "run_times": {"this_property": ["r²SCAN single point with electric field gradients, 2 runs (8 atoms, spin-polarised): 76 s (1,440 k-points) and 81 s (2,904 k-points) on 16 vCPUs (Intel Xeon).", "r²SCAN single point (8 atoms, 648 k-points, spin-polarised): 93 s on 4 vCPUs (Intel Xeon).", "Together these used 48 vCPU-minutes."]}}